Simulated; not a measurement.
{"formula": "Sc2ZrZn", "space_group": "P4mm", "property": "Bader charges", "method": {"name": "r²SCAN, with Bader's analysis of the density", "program": "our DFT code", "known_error": "In our tests on over 100 crystals, our DFT code's and VASP's mean charges of an element differed by 0.01 e in the median, and by about 0.3 e at most, in perchlorates, where our DFT code's match a calculation with all the electrons."}, "notes": ["A Bader charge is not an oxidation state: in a salt it's usually smaller, and in an alloy it also counts how the atoms share the space.", "Our own script averages the atoms' charges, and gives any maximum of the density on a bond between two like atoms of a non-metal or metalloid to those atoms.", "Electrons between the atoms, as in an electride, count as an atom's unless the density has a maximum there."], "caution": "The crystal's structure or ground state is in some doubt; see the notes after the results.", "structure": {"cell": {"a": 3.27, "c": 8.073}, "sites": [["Sc", "1a", 0, 0, 0], ["Sc", "1b", 0.5, 0.5, 0.2986], ["Zr", "1a", 0, 0, 0.5667], ["Zn", "1b", 0.5, 0.5, 0.7904]], "relaxed_in": "r²SCAN", "starting_structure": "a calculated one from the Alexandria database"}, "values": {"mean_charges_e": {"Sc": 0.9, "Zr": -0.27, "Zn": -1.53}, "mean_basin_volumes_Å3": {"Sc": 17.1, "Zr": 27.1, "Zn": 25.0}}, "ground_state": {"method": "r²SCAN", "program": "our DFT code", "energy_above_hull_meV_per_atom": 85, "magnetic_order": "antiferromagnetic"}, "notes_on_the_results": {"notes": ["The remaining notes are on the crystal's structure and ground state.", "DFT often gives a metal weak moments that the real one lacks, so this one's may not be real."]}, "run_times": {"this_property": ["Our DFT code, r²SCAN single point with Bader charges (8 atoms, 1,200 k-points, spin-polarised): 74 s on 16 vCPUs (Intel Xeon)."]}}